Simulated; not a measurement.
{"material": "amorphous Ta₄₄Si₃₁Hf₂₅ oxide", "nominal_atomic_percent": {"Hf": 7.76, "O": 68.94, "Si": 9.63, "Ta": 13.66}, "how_its_cells_were_made": "The learned potential PET-MAD-S 1.6 cooled 6 melts of about 102 atoms (starting temperature 4200 to 4500 K) at 92 to 99 K/ps, with its pressure corrected to DFT's, to 45% of their starting temperature, and then to 300 K in a few ps. VASP, in r²SCAN+rVV10 without spin, then relaxed each glass's atoms and volume at 0 K. Springs kept the hot anions from pairing. So fast a quench leaves more disorder than a real glass has, and the composition may really crystallise or unmix.", "cell": "Number 6 of 6. One cell's values scatter about the glass's.", "atoms_in_the_cell": {"Hf": 8, "O": 71, "Si": 10, "Ta": 14}, "structure": {"method": "A learned potential's quench, last relaxed in r²SCAN+rVV10 by our DFT code.", "cubic_cell_side_angstrom": 11.439, "positions_angstrom": {"Hf": [[9.95, 9.82, 0.19], [8.12, 11.3, 5.54], [8.47, 5.67, 6.3], [2.31, 6.09, 7.76], [2.66, 0.28, 8.73], [7.24, 4.86, 1.0], [4.35, 5.78, 10.87], [9.92, 6.54, 0.44]], "O": [[7.16, 1.88, 4.56], [7.02, 10.81, 3.52], [9.53, 10.18, 4.69], [0.07, 2.53, 2.53], [0.23, 6.19, 7.52], [1.74, 2.09, 8.73], [2.83, 10.07, 6.72], [0.99, 2.64, 11.17], [11.3, 7.54, 4.39], [9.96, 1.74, 0.27], [5.75, 2.15, 9.36], [2.68, 4.68, 6.16], [4.78, 11.09, 2.49], [9.23, 3.01, 3.58], [6.17, 11.0, 8.64], [6.79, 6.77, 6.12], [7.13, 9.12, 10.12], [8.78, 8.32, 0.88], [7.79, 1.49, 2.05], [4.45, 9.14, 4.95], [8.41, 1.03, 9.45], [9.92, 5.09, 5.06], [5.2, 3.39, 5.54], [6.88, 8.05, 3.85], [3.46, 1.1, 10.43], [5.51, 4.19, 11.3], [3.83, 10.13, 9.62], [3.96, 5.55, 3.51], [10.58, 3.33, 7.81], [4.4, 8.02, 2.5], [3.79, 5.84, 8.99], [10.96, 8.22, 10.68], [7.63, 3.89, 6.3], [1.79, 7.78, 8.9], [1.4, 0.67, 6.61], [10.73, 0.72, 8.31], [9.77, 1.24, 5.85], [0.58, 5.21, 3.28], [11.24, 7.25, 1.76], [2.01, 0.72, 1.69], [10.98, 8.93, 7.32], [2.93, 7.4, 6.35], [1.16, 10.46, 9.36], [7.89, 3.38, 11.21], [8.66, 10.83, 7.36], [5.2, 7.69, 10.43], [10.63, 5.33, 10.47], [3.18, 6.16, 0.98], [11.19, 11.04, 1.06], [2.08, 7.33, 3.1], [4.18, 0.91, 7.61], [0.77, 10.03, 5.08], [3.27, 3.68, 10.54], [5.97, 6.46, 1.05], [6.36, 9.35, 1.42], [8.98, 7.76, 5.66], [4.95, 8.62, 7.5], [9.07, 5.72, 8.13], [0.37, 3.0, 5.33], [8.31, 11.01, 0.56], [7.98, 6.37, 10.96], [6.64, 1.45, 6.9], [7.01, 9.62, 5.85], [1.31, 4.56, 9.12], [9.84, 10.22, 9.68], [4.34, 2.14, 1.51], [3.03, 2.71, 3.82], [2.86, 0.09, 4.4], [6.82, 3.84, 2.71], [9.08, 5.28, 1.68], [6.2, 0.99, 0.19]], "Si": [[3.42, 6.72, 2.47], [9.37, 11.39, 8.67], [1.97, 10.96, 5.61], [7.75, 2.64, 3.19], [0.55, 6.84, 3.09], [1.83, 3.22, 9.88], [5.67, 1.02, 8.19], [3.76, 8.74, 6.39], [7.37, 8.12, 5.44], [6.64, 2.74, 5.89]], "Ta": [[8.18, 1.6, 11.21], [0.26, 1.49, 1.05], [4.7, 2.35, 11.03], [5.37, 9.32, 9.18], [11.2, 1.81, 6.83], [10.87, 3.87, 4.0], [10.77, 5.03, 8.64], [3.69, 4.16, 4.76], [0.35, 8.86, 9.07], [6.95, 7.88, 0.09], [3.4, 1.06, 2.77], [5.49, 9.22, 3.41], [10.67, 8.93, 5.45], [6.75, 11.24, 1.69]]}}, "density": {"method": "The volume that VASP's r²SCAN+rVV10 gave after the learned potential's quench.", "known_error": "It was 4% from the measured density (root mean square) in 45 oxide glasses and dense films.", "g_per_cm3": 5.97}, "thermal_conductivity": {"method": "Calculated by the harmonic theory of Allen and Feldman, in r²SCAN+rVV10 without spin, by our plane-wave PAW DFT code. That relaxed the cell's atoms again at its volume, to 0.003 eV/Å, and found its force constants by perturbation theory, at 500 eV and Γ. They were interpolated to 4×4×4 wavevectors, with the long-ranged forces of the Born charges. A mode's diffusivity sums its couplings to the others by the heat flux, and we gave that sum's delta function a Gaussian's standard deviation of 1.2 meV, which is four spacings of the lower half of the modes. The modes have Bose–Einstein statistics, and the structure is frozen at every temperature. Anharmonicity, the long free paths of sound waves, any electrons' heat and a film's interfaces are left out.", "known_error": "It usually reads low, and it failed its check on films. For about 55 bulk oxide glasses at room temperature, it gave a median 0.8 of the measured value, and 0.65 to 1.1 for eight in ten. About a quarter of those were measured as diffusivities, which we multiplied by our own heat capacities. For 19 oxide and nitride films the median was 0.8 too, but that range was 0.5 to 1.6, and it predicted the changes between one laboratory's films no better than assuming none. In–Zn and In–Ga–Zn oxides read 0.45 to 0.75, and no oxide of Hf or Zr could be checked. Other temperatures are nearly unchecked, and the cold values can be much lower still, as Si₃N₄'s was at 100 K.", "at_300_k_w_per_m_k": 0.572, "along_x_y_and_z_at_300_k_w_per_m_k": [0.579, 0.595, 0.54], "by_temperature_w_per_m_k": {"100 K": 0.319, "150 K": 0.416, "200 K": 0.484, "250 K": 0.533, "300 K": 0.572, "400 K": 0.625, "500 K": 0.658, "600 K": 0.68}}, "dielectric_response": {"method": "Perturbation theory in r²SCAN+rVV10 by our DFT code, on a shifted 2×2×2 mesh, with the ions' part from the harmonic modes at Γ. One soft mode can dominate that part in a cell.", "known_error": "These weren't themselves checked against measurements. In 356 oxide cells both constants were a median 2% above those of a method in VASP, whose static constant erred by about 25% against measured oxides. That one was 1.6 to 1.8 times too high for five of nine films with much La or Zr, and only 0.4 to 0.6 of the four highest measured constants, those of Nb₂O₅, SrTa₂O₆, LaLuO₃ and a bismuth borate.", "electronic_dielectric_constant": 3.38, "static_dielectric_constant": 10.8, "mean_born_charges_e": {"Hf": 4.93, "O": -2.17, "Si": 3.82, "Ta": 5.48}}, "run_times": ["r²SCAN+rVV10 relaxation, perturbation theory with a field and Allen–Feldman sums in our DFT code (103 atoms): 773 s on 16 vCPUs (AMD EPYC)."]}